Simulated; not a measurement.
{"formula": "Mo", "space_group": "Im-3m", "property": "relaxed structure and ground state", "method": {"name": "OFR2", "program": "VASP 6.6.1", "in_general": "The crystal is relaxed with density functional theory in VASP, a plane-wave PAW code, using OFR2, a meta-GGA functional that takes the density's Laplacian in place of the orbitals' kinetic energy, with spin. DFT starts from a learned potential's guess (PET-MAD or PET-OMat) where that lies near the starting structure, and from the starting structure too where the guess goes far. A few collinear magnetic orders are tried wherever a moment survives, and the relaxation keeps the starting symmetry unless such an order lowers it. All this is at 0 K, for perfectly ordered crystals, without zero-point energy, spin–orbit coupling, a Hubbard U or long-range dispersion forces. VASP gives the energies, forces and stresses, and our own optimiser moves the atoms and the cell, with the stress corrected for the finite cutoff. In our tests 14 of 17 magnets with up to four atoms gave a result, for 4 to 38 core-hours each, and most larger ones hadn't after three hours on 16 CPUs. Its stress missed its energy's slope by enough to move the volumes of elemental H, Mn and Fe by 4 to 5%, and its forces on Zr were noisy by up to 0.08 eV/Å. Two elements that it doesn't take here converged in it to energies that seem too low by over 0.1 eV per atom, and a compound could do the same."}, "values": {"volume_Å3_per_atom": 15.44, "density_g_per_cm3": 10.32, "formation_energy_eV_per_atom": 0.0, "band_gap_eV": 0.0, "magnetic_order": "none"}, "structure": {"cell": {"a": 3.137}, "sites": [["Mo", "2a", 0, 0, 0]], "relaxed_in": "OFR2", "starting_structure": "a measured one from the Crystallography Open Database", "before_relaxation": {"space_group": "Im-3m", "cell": {"a": 3.146}, "sites": [["Mo", "2a", 0, 0, 0]]}}, "measured": ["Measured at an unlisted temperature: a = 3.146 Å (Bernuy-Lopez et al., Chemistry of Materials, 2007; COD 4001313). The relaxed volume is 0.9% smaller."], "notes_on_the_results": {"notes": ["Relaxed Mo: space group Im-3m, 1 atom in the primitive cell, 15.44 Å³ per atom, 10.32 g/cm³", "Neighbours: Mo has 14 Mo (8 at 2.72 and 6 at 3.14 Å).", "Formation energy: 0.000 eV per atom, from bcc Mo (space group Im-3m).", "Magnetism: no moments. No lower state came from starting with parallel spins.", "Band gap (OFR2): none, so it is a metal. The density of states at the Fermi level, averaged over about 0.1 eV, is 0.58 per eV per atom."]}, "run_times": {"this_calculation": ["VASP, OFR2 single point, 3 runs (1 atom, light settings): from 12 s (14×14×14 k-mesh) to 33 s (14×14×14 k-mesh, spin-polarised) on 4 vCPUs, summing to 60 s.", "The learned potential PET-OMat, finite-difference Hessian to precondition DFT's relaxation, 2 runs (1 atom): 8 to 11 s each on 4 vCPUs.", "VASP, OFR2 relaxation, 2 runs (1 atom, 3 steps): 30 s (15×15×15 k-mesh) and 91 s (20×20×20 k-mesh) on 4 vCPUs.", "VASP, OFR2 single point with band energies (1 atom, 14×14×14 k-mesh, bands at 232 k-points): 47 s on 4 vCPUs (AMD EPYC).", "Together these used 16 vCPU-minutes."]}}